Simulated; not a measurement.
{"reaction": "[CeF₂(H₂O)₆]⁺ + F⁻ ⇌ [CeF₃(H₂O)₄] + 2 H₂O", "what": "Binding of F⁻, to give Ce(III) with 3 × fluoride, at a net charge of 0", "ligand": {"name": "fluoride", "as_a_neutral_molecule": "HF", "SMILES_without_its_movable_protons,_and_with_its_donors_numbered": "[F-:1]"}, "about": "An equilibrium in water at 25 °C and infinite dilution, of the sort that decides what wet etches, cleans and polishes dissolve and keep in solution. A complex here has one central atom, and is given in its lowest form found, with whatever number of bound waters that has. Ions and ligands are crossed to fill series, so many of these species would really precipitate, polymerise or react further, or form too slowly to be seen, and none of that is considered.", "series": ["Binding of F⁻, to give M(III) with 3 × fluoride, at a net charge of 0", "Binding of L, with a charge of −1, to give Ce(III) with 3 × L, at a net charge of 0", "Binding of F⁻, to give Ce(III) with n × fluoride, at a net charge of +3 − n"], "method": {"solvent": "There are two models of the water, both inside a continuum. The fuller one gives each solute 12 explicit outer waters, beyond any that are bound to its centre. The other has no outer waters. The continuum has no hydrogen bonds, and hydrates small or highly charged ions too weakly, so without outer waters a reaction that neutralises charge is often too favourable by many powers of ten.", "structures": "The learned potential OrbMol-v2, with a cheap continuum and corrections from DFT, searched the number of bound waters, the donors, the protons' places, the shape and the conformation. The lowest forms were then relaxed in B3LYP-D4 by PySCF, in C-PCM water with SMD's radii, with def2-SVP on H to F, def2-TZVP on heavier atoms (less the main groups' f functions), and diffuse functions on N, chalcogens and halogens. They were ranked by their free energy in ωB97M-V, the main method, less 8 kJ/mol for each bound water, which is our estimate of its gain from outer waters. The lowest was given outer waters, as were any close second and any likely form with one or two more bound waters, which may last only among outer ones. The lowest of those was then taken, by that method and the potential's vibrations, or by DFT's own where those were in doubt. It's used in every method. The model with no outer waters uses the form from which that cluster was begun, which needn't be its own lowest. Except under its clusters, a species is described below as it is with no outer waters.", "outer_waters": "The learned potential searched about 250 arrangements of the outer waters on that form, and B3LYP-D4 relaxed the whole of the likeliest cluster in which the solute keeps its protons and ligands. Its vibrations are from one-sided differences of DFT's forces, less the potential's estimate of their anharmonic error. A solute X has the chemical potential of X(H₂O)₁₂, less that of (H₂O)₁₂ at a twelfth of the liquid's concentration. One minimum so stands for the liquid's many arrangements. Bound waters may come off as it relaxes, which leaves more than 12 outer ones, and those further ones are subtracted at water's own chemical potential. The solute's conformation isn't searched again among the waters, so it may keep an inner hydrogen bond that they would really open. A free ligand, or an ion with only water's ligands, usually has the mean of two or three independent searches. Any CCSD(T) value with outer waters is ωB97M-V's, plus what CCSD(T) changes in the reaction without them, in which each proton is for this counted as H₃O⁺ less H₂O. There is none if a species has another form among the waters.", "free_energies": "All methods share the terms for nuclear motion: a rigid rotor with B3LYP-D4's unscaled harmonic vibrations, from differences of its forces, with Grimme's free-rotor entropy for modes under about 100 cm⁻¹. Small imaginary wavenumbers, which waters' nearly free turns often give, count as real. The terms include the spin's multiplicity and the symmetry number, which for a complex and its clusters is that of its donors on the nearest ideal polyhedron, halved if it's chiral and its ligand isn't. A linear complex has the whole molecule's, if that is larger. Other forms, conformers and orbital degeneracy aren't counted. Solutes are at 1 mol/L, and water is the pure liquid.", "stand_ins": "So it searched again, with a closed-shell element standing in for the centre, for the forms and outer waters of [CeF₂(H₂O)₆]⁺, and for the forms and outer waters of [CeF₃(H₂O)₄]. DFT relaxed both results with the real element, and the second was taken if it was clearly lower or a new form.", "energies": "Final energies are single points by PySCF, in the def2-TZVPD basis with density fitting, in SMD's continuum of water at 25 °C, with SMD18's radii for Br and I and at least 2 Å for each metal. Elements past Kr have def2's scalar-relativistic core potentials, and there is no other relativity, no spin–orbit coupling and no counterpoise correction. The second continuum is C-PCM, with 1.2 times the van der Waals radii (1.32 Å for H, and at least 2.4 Å for metals) and no surface tensions. The values in a vacuum are on the same structures. There most ions with two or more negative charges don't bind their last electrons, which only the basis holds in. Ce has def2-TZVP, with no diffuse functions. Open shells are unrestricted. Several fillings of the centre's open shell were tried where its levels lie close. ", "water": "With outer waters, a water molecule's chemical potential is the step from (H₂O)₁₂ to (H₂O)₁₃, by the means of about 16 searches of each. Without them, it's that of one molecule in the continuum, at 55.34 mol/L.", "properties": "Charges, spins and Wiberg's bond orders are of ωB97M-V's orbitals in SMD, in intrinsic atomic orbitals that are built on the free atoms' Hartree–Fock orbitals. The frontier levels are that calculation's too, where the lowest empty one is often a diffuse state, and the dipole is about the centre of mass.", "tests": "Of 464 species that were searched again with twice the starts, 13 came out over 14 kJ/mol lower with outer waters, which is 2.5 powers of ten in a constant, and 13 as much higher. The largest fall was 25 kJ/mol. Of 925 searches of outer waters on ions that had several, 1 ended over 25 kJ/mol above their middle one, or the lower of two. Such a stray is left out, but wouldn't be noticed in a complex with a ligand, which nearly always has only one. In 189 reactions with no outer waters, ωB97M-V/def2-QZVPPD was 2.9 kJ/mol from the main method on average (4.2% of their free energies' mean size). In 189 reactions with no outer waters, ωB97M-V by Psi4 was 0.9 kJ/mol from the main method on average (1.3% of their free energies' mean size).", "runs": "The runs below include those on rival forms, whose warnings needn't apply to the forms that are used."}, "results": [{"model": "with 12 outer waters", "equation": "[CeF₂(H₂O)₆]⁺ + F⁻ ⇌ [CeF₃(H₂O)₄] + 2 H₂O", "known_error": "Against 553 binding constants that were measured, or follow from measured constants, ωB97M-V's values with 12 outer waters were 2.5 powers of ten off on average (50% of their mean size), with a mean error of +1.8. The other methods' average misses were: PBE0-D3(BJ) 3.3, r²SCAN-D4 2.9, CCSD(T) 2.5 (on 131). Between like-charged cases that differ only in the ion or the ligand, the 2741 changes were off by 67% of their measured mean size, and 92% of the 1754 of a power of ten or more had the right sign. Within one oxidation state, the 2708 changes were off by 67% of their measured mean size, and 92% of the 1736 of a power of ten or more had the right sign. The check of ωB97M-V, whose marks were 2 powers of ten, 50% and 85%, was missed. For the 270 with a ligand that we class, like this one, as binding by one donor, the mean error was +0.3, with a standard deviation of 1.9. For the 47 with this case's charges, the mean error was +0.0, with a standard deviation of 2.1. For the 12 with this ion, the mean error was +1.8, with a standard deviation of 2.0. For the 44 with this ligand, the mean error was +0.1, with a standard deviation of 1.5.", "scatter": "Independent searches of one solute's outer waters scatter by about 6 kJ/mol, which here is a standard deviation of about 1.5 in the value.", "log₁₀ K of binding": {"ωB97M-V": -2.2, "PBE0-D3(BJ)": 0.9, "r²SCAN-D4": -1.0}, "agreement": "The 3 methods differ in sign, and span 3.1, or 141% of ωB97M-V's value. They share the structures and the model of the water, whose errors aren't in that spread."}, {"model": "with no outer waters", "equation": "[CeF₂(H₂O)₆]⁺ + F⁻ ⇌ [CeF₃(H₂O)₄] + 2 H₂O", "known_error": "Against 553 binding constants that were measured, or follow from measured constants, ωB97M-V's values with no outer waters were 9.3 powers of ten off on average (185% of their mean size), with a mean error of +9.3. The other methods' average misses were: PBE0-D3(BJ) 10.0, r²SCAN-D4 10.1, LC-ωPBE-D3(BJ) 10.4, CCSD(T) 9.1 (on 188). Between like-charged cases that differ only in the ion or the ligand, the 2741 changes were off by 121% of their measured mean size, and 93% of the 1754 of a power of ten or more had the right sign. Within one oxidation state, the 2708 changes were off by 120% of their measured mean size, and 93% of the 1736 of a power of ten or more had the right sign. The check of ωB97M-V, whose marks were 2 powers of ten, 50% and 85%, was missed. For the 270 with a ligand that we class, like this one, as binding by one donor, the mean error was +6.9, with a standard deviation of 5.1. For the 47 with this case's charges, the mean error was +7.4, with a standard deviation of 4.2. For the 12 with this ion, the mean error was +8.8, with a standard deviation of 4.4. For the 44 with this ligand, the mean error was +14.4, with a standard deviation of 3.7.", "log₁₀ K of binding": {"ωB97M-V": 12.6, "PBE0-D3(BJ)": 13.8, "r²SCAN-D4": 14.2, "LC-ωPBE-D3(BJ)": 13.0}, "agreement": "The 4 methods agree in sign, and span 1.6, or 13% of ωB97M-V's value. They share the structures and the model of the water, whose errors aren't in that spread.", "in_another_continuum": {"ωB97M-V in C-PCM": 12.9}}], "free_energy's_parts_kJ_per_mol": {"ωB97M-V energy in a vacuum": -552.0, "ωB97M-V SMD solvation": 503.6, "B3LYP-D4 nuclear motion, with spin and symmetry": -23.7, "total with no outer waters": -72.0, "ωB97M-V change to the model with outer waters": 84.5, "total with 12 outer waters": 12.5}, "species": [{"species": "[CeF₂(H₂O)₆]⁺", "spin": "doublet", "spins_tried": ["doublet"], "ωB97M-V_⟨S²⟩": 0.751, "coordination_number": 8, "shape": "dodecahedral", "bonds_to_the_centre": [{"donor": "F", "B3LYP-D4_lengths_Å": [2.221, 2.221], "ωB97M-V_bond_orders": [0.69, 0.68]}, {"donor": "H₂O", "B3LYP-D4_lengths_Å": [2.65, 2.658, 2.658, 2.669, 2.677, 2.69], "ωB97M-V_bond_orders": [0.26, 0.25, 0.26, 0.24, 0.24, 0.23]}], "ωB97M-V_charges_e": {"Ce": 1.4, "F, on average": -0.61, "H₂O, on average": 0.14}, "ωB97M-V_spin_on_the_centre": 1.01, "most_positive_proton": {"on": "O", "ωB97M-V_charge_e": 0.425, "B3LYP-D4_bond_length_Å": 0.97}, "ωB97M-V_levels_eV": {"highest filled": -8.255, "lowest empty": 0.294}, "ωB97M-V_dipole_D": 16.48, "ωB97M-V_SMD_solvation_energy_kJ_per_mol": -472.1, "B3LYP-D4_zero_point_energy_kJ_per_mol": 373.2, "symmetry_number": 1.0, "searched": {"relaxations by the learned potential": 518, "constitutions ranked by DFT": 33, "forms that DFT began to relax": 17}, "other_forms": [{"form": "[CeF₂(H₂O)₅]⁺", "spin": "doublet", "shape": "pentagonal bipyramidal", "donors": {"F": 2, "H₂O": 5}, "free_energy_above_it_with_no_outer_waters_kJ_per_mol": {"ωB97M-V": 3.5, "PBE0-D3(BJ)": -1.5, "r²SCAN-D4": 5.4, "LC-ωPBE-D3(BJ)": -2.6}}, {"form": "[CeF₂(H₂O)₄]⁺", "spin": "doublet", "shape": "octahedral", "donors": {"F": 2, "H₂O": 4}, "free_energy_above_it_with_no_outer_waters_kJ_per_mol": {"ωB97M-V": -0.7, "PBE0-D3(BJ)": -10.2, "r²SCAN-D4": 2.3, "LC-ωPBE-D3(BJ)": -12.5}}], "its_clusters_with_outer_waters": [{"hydrogen_bonds_given_to_the_outer_waters": 10, "hydrogen_bonds_taken_from_them": 5, "ωB97M-V_charge_on_them_e": 0.29, "B3LYP-D4_bonds_to_the_centre_Å": {"F": [2.311, 2.337], "H₂O": [2.583, 2.587, 2.611, 2.637, 2.654, 2.662]}, "ωB97M-V_chemical_potential_less_that_with_no_outer_waters_kJ_per_mol": -31.2}]}, {"species": "F⁻", "spin": "singlet", "ωB97M-V_most_negative_donor's_charge_e": -1.0, "ωB97M-V_levels_eV": {"highest filled": -10.196, "lowest empty": 3.901}, "ωB97M-V_dipole_D": 0.0, "ωB97M-V_SMD_solvation_energy_kJ_per_mol": -358.7, "B3LYP-D4_zero_point_energy_kJ_per_mol": 0.0, "symmetry_number": 1, "its_clusters_with_outer_waters": [{"hydrogen_bonds_given_to_the_outer_waters": 0, "hydrogen_bonds_taken_from_them": 5, "ωB97M-V_charge_on_them_e": -0.36, "ωB97M-V_chemical_potential_less_that_with_no_outer_waters_kJ_per_mol": -73.5}, {"hydrogen_bonds_given_to_the_outer_waters": 0, "hydrogen_bonds_taken_from_them": 4, "ωB97M-V_charge_on_them_e": -0.35, "ωB97M-V_chemical_potential_less_that_with_no_outer_waters_kJ_per_mol": -68.4}, {"hydrogen_bonds_given_to_the_outer_waters": 0, "hydrogen_bonds_taken_from_them": 4, "ωB97M-V_charge_on_them_e": -0.33, "ωB97M-V_chemical_potential_less_that_with_no_outer_waters_kJ_per_mol": -70.5}]}, {"species": "[CeF₃(H₂O)₄]", "spin": "doublet", "spins_tried": ["doublet"], "ωB97M-V_⟨S²⟩": 0.751, "coordination_number": 7, "shape": "distorted pentagonal bipyramidal", "opposite_each_other": ["F and H₂O", "F and H₂O"], "bonds_to_the_centre": [{"donor": "F", "B3LYP-D4_lengths_Å": [2.227, 2.231, 2.283], "ωB97M-V_bond_orders": [0.68, 0.67, 0.58]}, {"donor": "H₂O", "B3LYP-D4_lengths_Å": [2.662, 2.682, 2.686, 2.796], "ωB97M-V_bond_orders": [0.24, 0.24, 0.23, 0.18]}], "ωB97M-V_charges_e": {"Ce": 1.41, "F, on average": -0.62, "H₂O, on average": 0.11}, "ωB97M-V_spin_on_the_centre": 1.01, "most_positive_proton": {"on": "O", "ωB97M-V_charge_e": 0.426, "B3LYP-D4_bond_length_Å": 0.97}, "ωB97M-V_levels_eV": {"highest filled": -8.02, "lowest empty": 0.379}, "ωB97M-V_dipole_D": 18.84, "ωB97M-V_SMD_solvation_energy_kJ_per_mol": -265.6, "B3LYP-D4_zero_point_energy_kJ_per_mol": 254.0, "symmetry_number": 1, "searched": {"relaxations by the learned potential": 699, "constitutions ranked by DFT": 38, "forms that DFT began to relax": 22}, "other_forms": [{"form": "[CeF₃(H₂O)₃]", "spin": "doublet", "shape": "octahedral", "donors": {"F": 3, "H₂O": 3}, "free_energy_above_it_with_no_outer_waters_kJ_per_mol": {"ωB97M-V": -4.1, "PBE0-D3(BJ)": -8.4, "r²SCAN-D4": -1.9, "LC-ωPBE-D3(BJ)": -10.4}}, {"form": "[CeF₃(H₂O)₂]", "spin": "doublet", "shape": "trigonal bipyramidal", "donors": {"F": 3, "H₂O": 2}, "free_energy_above_it_with_no_outer_waters_kJ_per_mol": {"ωB97M-V": -5.0, "PBE0-D3(BJ)": -12.9, "r²SCAN-D4": -2.1, "LC-ωPBE-D3(BJ)": -15.5}}], "B3LYP-D4_harmonic_wavenumbers_cm⁻¹": "12 31 43 50 59 70 76 81 85 90 106 120 126 177 179 189 191 220 227 244 264 268 302 326 336 344 353 393 395 575 1562 1565 1566 1584 3612 3762 3766 3767 3817 3840 3845 3846", "B3LYP-D4_atoms_Å": "Ce 0.000 0.000 0.000; F 1.364 -1.719 0.375; F 1.519 1.675 0.311; F -0.717 0.375 2.079; O -0.896 -1.026 -2.316; O 1.474 0.863 -2.213; O -1.780 1.749 -0.928; O -2.064 -1.673 0.371; H -0.210 -1.057 -3.001; H -1.278 -1.917 -2.300; H 0.968 1.386 -2.854; H 1.790 1.508 -1.548; H -2.490 1.375 -1.473; H -2.233 2.294 -0.264; H -2.599 -1.451 1.149; H -2.701 -1.765 -0.354", "forms_compared_with_outer_waters": {"about": "Each is from its own search, and as DFT left it. Their free energies are by ωB97M-V and B3LYP-D4's vibrations, since the learned potential's were in doubt here.", "forms": [{"form": "[CeF₃(H₂O)₄]", "spin": "doublet", "shape": "pentagonal bipyramidal", "donors": {"F": 3, "H₂O": 4}, "free_energy_kJ_per_mol": 0}, {"form": "[CeF₃(H₂O)₄]", "spin": "doublet", "shape": "capped trigonal prismatic", "donors": {"F": 3, "H₂O": 4}, "free_energy_kJ_per_mol": 12}, {"form": "[CeF₃(H₂O)₃]", "spin": "doublet", "shape": "octahedral", "donors": {"F": 3, "H₂O": 3}, "free_energy_kJ_per_mol": 18}]}, "its_clusters_with_outer_waters": [{"hydrogen_bonds_given_to_the_outer_waters": 7, "hydrogen_bonds_taken_from_them": 9, "ωB97M-V_charge_on_them_e": -0.1, "B3LYP-D4_bonds_to_the_centre_Å": {"F": [2.288, 2.303, 2.329], "H₂O": [2.626, 2.639, 2.65, 2.703]}, "ωB97M-V_chemical_potential_less_that_with_no_outer_waters_kJ_per_mol": -35.6}], "the_first_cluster's_B3LYP-D4_atoms_Å": "Ce 0.000 0.000 0.000; F -1.084 -1.990 -0.315; F -0.109 0.379 -2.296; F -1.961 1.207 -0.033; O 2.395 -0.708 -0.811; O -0.638 0.380 2.533; O 1.334 -1.351 1.924; O 0.241 -3.777 1.183; O 2.372 1.275 -2.707; O 1.359 2.266 -0.209; H 3.072 -0.621 -0.098; H 2.658 -0.104 -1.539; H -0.556 1.330 2.828; H 0.145 -0.091 2.873; H 1.098 -2.290 1.733; H 2.308 -1.270 1.820; H -0.260 -3.910 2.024; H -0.348 -3.225 0.618; H 2.720 1.378 -3.604; H 1.433 0.985 -2.796; H 0.793 3.019 -0.529; H 1.981 2.105 -0.946; O -1.904 3.679 0.983; H -2.011 2.758 0.646; H -1.339 4.089 0.294; O -0.361 2.980 3.146; H -0.893 3.330 2.387; H 0.577 3.106 2.879; O -2.586 -1.554 3.178; H -3.002 -1.752 2.302; H -1.957 -0.824 2.992; O 4.414 1.497 2.849; H 4.362 1.315 3.800; H 3.650 2.096 2.658; O -3.585 -2.132 0.677; H -2.697 -2.128 0.253; H -3.992 -1.282 0.390; O 3.968 -0.735 1.400; H 4.736 -1.322 1.459; H 4.184 0.072 1.941; O 2.293 3.111 2.198; H 2.030 2.826 1.285; H 2.598 4.026 2.101; O -4.469 0.387 -0.123; H -3.550 0.754 -0.084; H -4.953 0.844 0.580; O -1.129 -3.833 3.562; H -1.676 -3.009 3.461; H -1.771 -4.546 3.694; O -0.221 4.234 -1.172; H -0.623 3.742 -1.937; H 0.213 5.015 -1.546; O -1.303 2.625 -3.053; H -1.046 2.795 -3.972; H -0.875 1.763 -2.818; O 2.338 -3.552 -0.809; H 1.710 -3.728 -0.084; H 2.347 -2.576 -0.888"}], "run_times": ["a search by a learned potential (OrbMol-v2, with a cheap continuum), with single points by B3LYP-D4 in C-PCM water in PySCF, 3 runs (3 to 19 atoms): 18 to 422 s each on 8 vCPUs (AMD EPYC).", "relaxation of the likeliest forms by B3LYP-D4 in C-PCM water, in PySCF, 4 runs (12 to 16 atoms): 233 to 1,431 s each on 8 vCPUs (AMD EPYC).", "a search by a learned potential (OrbMol-v2, with a cheap continuum), with single points and forces by B3LYP-D4 in C-PCM water in PySCF, 2 runs (22 to 24 atoms): 750 to 818 s each on 8 vCPUs (AMD EPYC, Intel Xeon).", "relaxation of the likeliest forms by B3LYP-D4 in C-PCM water, in PySCF, 4 runs (22 to 24 atoms): 951 to 2,006 s each on 16 vCPUs (AMD EPYC).", "a search by a learned potential (OrbMol-v2, with a cheap continuum and a closed-shell stand-in for the centre), with single points by B3LYP-D4 in C-PCM water in PySCF (24 atoms): 291 s on 32 vCPUs (AMD EPYC).", "a search by a learned potential (OrbMol-v2, with a cheap continuum and a closed-shell stand-in for the centre), with single points and forces by B3LYP-D4 in C-PCM water in PySCF, 2 runs (22 to 24 atoms): 820 to 1,133 s each on 8 vCPUs (AMD EPYC).", "relaxation of the likeliest forms by B3LYP-D4 in C-PCM water, in PySCF (3 atoms): 17 s on 4 vCPUs (AMD EPYC).", "vibrations by B3LYP-D4 in C-PCM water, in PySCF (3 atoms): 5 s on 4 vCPUs (AMD EPYC).", "def2-TZVPD single points in PySCF, in four functionals in SMD water, and in ωB97M-V also in C-PCM and a vacuum, 19 runs (1 to 24 atoms): 8 to 1,714 s each on 4 vCPUs (AMD EPYC, Intel Xeon).", "vibrations by B3LYP-D4 in C-PCM water, in PySCF, 6 runs (10 to 21 atoms): 183 to 908 s each on 16 vCPUs (AMD EPYC, Intel Xeon).", "a search for forms with more bound waters by a learned potential (OrbMol-v2, with a cheap continuum), with single points by B3LYP-D4 in C-PCM water in PySCF, 2 runs (22 to 24 atoms): 230 to 266 s each on 8 vCPUs (AMD EPYC, Intel Xeon).", "a search of outer waters by a learned potential (OrbMol-v2, with a cheap continuum), 8 runs (37 to 60 atoms): 409 to 1,245 s each on 32 vCPUs (AMD EPYC, Intel Xeon).", "relaxation with outer waters by B3LYP-D4 in C-PCM water, in PySCF, 8 runs (52 to 60 atoms): 1,085 to 3,835 s each on 32 vCPUs (AMD EPYC, Intel Xeon).", "a search of outer waters by a learned potential (OrbMol-v2, with a cheap continuum), with a closed-shell stand-in for the centre, 5 runs (49 to 60 atoms): 974 to 1,984 s each on 32 vCPUs (AMD EPYC, Intel Xeon).", "def2-TZVPD single points in PySCF, in three functionals in SMD water, 4 runs (52 to 60 atoms): 785 to 1,348 s each on 32 vCPUs (AMD EPYC).", "vibrations with outer waters by B3LYP-D4 in C-PCM water, in PySCF, 20 runs (37 to 60 atoms): 590 to 4,006 s each on 32 vCPUs (AMD EPYC, Intel Xeon).", "single point by B3LYP-D4 in C-PCM water, in PySCF (1 atoms): 10 s on 4 vCPUs (AMD EPYC).", "relaxation with outer waters by B3LYP-D4 in C-PCM water, in PySCF, 5 runs (37 to 49 atoms): 219 to 1,952 s each on 16 vCPUs (AMD EPYC, Intel Xeon).", "def2-TZVPD single points in PySCF, in three functionals in SMD water, 3 runs (37 atoms): 510 to 528 s each on 8 vCPUs (AMD EPYC).", "a search by a learned potential (OrbMol-v2, with a cheap continuum and a closed-shell stand-in for the centre), with single points by B3LYP-D4 in C-PCM water in PySCF (22 atoms): 769 s on 8 vCPUs (AMD EPYC).", "def2-TZVPD single points in PySCF, in three functionals in SMD water (49 atoms): 1,299 s on 16 vCPUs (AMD EPYC)."]}